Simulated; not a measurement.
{"formula": "CaZrZn17", "space_group": "R3m", "property": "electric field gradients and quadrupole couplings", "method": {"name": "r²SCAN", "program": "dft", "known_error": "In our tests on 74 crystals, 83 quadrupole couplings of various elements lay typically 10% from the measured ones, and within 25% four times in five, though small ones can be far off."}, "notes": ["The gradients are for atoms at rest. Vzz is the tensor's principal value of largest size. A coupling is the size of eQVzz/h, for the isotope's tabulated quadrupole moment Q (Stone, IAEA, INDC(NDS)-0833, 2021). A site's number counts its element's sites in the structure's order."], "caution": "Some of these results are doubtful; see the notes after them.", "values": {"sites": {"Ca": {"Vzz_1e21_V_per_m2": 0.22, "asymmetry": 0.0, "isotope": "43Ca", "quadrupole_coupling_size_MHz": 0.216, "highest_NQR_line_MHz": 0.046}, "Zr": {"Vzz_1e21_V_per_m2": -0.33, "asymmetry": 0.0, "isotope": "91Zr", "quadrupole_coupling_size_MHz": 1.39, "highest_NQR_line_MHz": 0.417}, "Zn1": {"Vzz_1e21_V_per_m2": -3.52, "asymmetry": 0.0, "Vzz_axis": "along c (towards a neighbouring Zn)", "isotope": "67Zn", "quadrupole_coupling_size_MHz": 10.4, "highest_NQR_line_MHz": 3.11}, "Zn2": {"Vzz_1e21_V_per_m2": -1.53, "asymmetry": 0.0, "Vzz_axis": "along c (towards a neighbouring Zn)", "isotope": "67Zn", "quadrupole_coupling_size_MHz": 4.51, "highest_NQR_line_MHz": 1.35}, "Zn3": {"Vzz_1e21_V_per_m2": 2.09, "asymmetry": 0.35, "Vzz_axis": "at 87° to its shortest bond (to Zn)", "isotope": "67Zn", "quadrupole_coupling_size_MHz": 6.16, "highest_NQR_line_MHz": 1.81}, "Zn4": {"Vzz_1e21_V_per_m2": -0.96, "asymmetry": 0.44, "Vzz_axis": "at 34° to its shortest bond (to Zn)", "isotope": "67Zn", "quadrupole_coupling_size_MHz": 2.83, "highest_NQR_line_MHz": 0.819}, "Zn5": {"Vzz_1e21_V_per_m2": -1.35, "asymmetry": 0.27, "Vzz_axis": "at right angles to c", "isotope": "67Zn", "quadrupole_coupling_size_MHz": 3.98, "highest_NQR_line_MHz": 1.18}, "Zn6": {"Vzz_1e21_V_per_m2": -2.99, "asymmetry": 0.94, "Vzz_axis": "at 47° to its shortest bond (to Zn)", "isotope": "67Zn", "quadrupole_coupling_size_MHz": 8.82, "highest_NQR_line_MHz": 2.36}}}, "structure": {"cell": {"a": 8.797, "c": 12.918}, "sites": [["Ca", "3a", 0, 0, 0.0002], ["Zr", "3a", 0, 0, 0.3321], ["Zn", "3a", 0, 0, 0.5605], ["Zn", "3a", 0, 0, 0.7604], ["Zn", "9b", 0.1661, 0.8339, 0.1492], ["Zn", "9b", 0.1686, 0.8314, 0.4977], ["Zn", "9b", 0.1755, 0.8245, 0.8439], ["Zn", "18c", 0.0354, 0.3668, 0.3307]], "relaxed_in": "r²SCAN", "starting_structure": "a calculated one from the Alexandria database"}, "ground_state": {"method": "r²SCAN", "program": "dft", "energy_above_hull_meV_per_atom": 19, "magnetic_order": "none"}, "notes_on_the_results": {"notes": ["At Zn2, a coarser mesh of k-points changes the gradient by 8%.", "At Zn4, a coarser mesh of k-points changes the gradient by 9%.", "At Zn5, a coarser mesh of k-points changes the gradient by 5%.", "At Ca and Zr, a coarser mesh of k-points may change the gradient by up to a quarter, or by 0.04 × 10²¹ V/m² where it is small.", "Where the asymmetry is near 1, Vzz's sign and axis say little."]}, "run_times": {"this_property": ["r²SCAN single point with electric field gradients, 2 runs (19 atoms): 27 s (400 k-points) and 38 s (704 k-points) on 16 vCPUs (AMD EPYC)."]}}